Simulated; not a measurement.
{"material": "amorphous Ti₅₇Si₂₉Ta₁₄ oxide", "family": "optical oxide films and glasses", "design": {"base": "Ti", "second": "Ta", "second_percent": 14, "third": "Si", "third_percent": 29, "fourth": null, "fourth_percent": 0}, "nominal_atomic_percent": {"O": 67.43, "Si": 9.45, "Ta": 4.56, "Ti": 18.57}, "method": "One cell of this glass, which learned potentials quenched from the melt and DFT then relaxed. One cell's values scatter about the glass's. Springs kept the hot anions from pairing. So fast a quench leaves more disorder than a real glass has, and the composition may really crystallise or unmix. VASP then calculated the cells in r²SCAN+rVV10 at one k-point, without spin. A cell counts as relaxed if no force is over 0.15 eV/Å. A learned potential proposes how the ions follow a strain or a field, and directions in which it slides are pinned. That can leave one cell's modulus a fifth too high. The moduli are Voigt's averages, an upper bound. Neighbours are counted within 1.32 times the cation's usual distance to its three nearest anions, and their means are over the cations. The mean bond length averages each kind of bond's median. The formation energy is from the elements' crystals and molecules, whose runs had their own cutoff and k-meshes, with no correction. The electrons' responses are plain r²SCAN's. The spectrum is of independent electrons on a finer mesh, with the empty bands raised by HSE06's shift. Tauc's line is fitted where α is 30,000 to 200,000 per cm, and no gap is given where it ends well below the cells' lowest transitions. The index is at 633 nm, from ε∞ in a finite field, with that spectrum's dispersion.", "check_against_measurements": {"summary": "Against measurements on dense films and bulk glasses of oxides and oxynitrides, this method's mean error, and its root-mean-square error in a change, were: density 1% low and 5% (45 cases); Young's modulus 18% low and 21% (29 cases); index 1% high and 3% (34 cases); dielectric constant κ 3% low and 37% (76 cases); Tauc gap 13% low and 23% (31 cases, and 1 with no value). Over amorphous materials of all sorts, they were 1% high and 2% for 50 bond lengths, and 1% high and 13% for 53 coordination numbers. No formation energy or thermal conductivity was compared.", "properties": {"density": {"bar": "met", "least_change_taken_as_resolved": "12%"}, "Young's modulus": {"bar": "missed, with an error in a change of 21% (23% among films), against a bar of 11% and 64% for predicting no change", "least_change_taken_as_resolved": "26%"}, "refractive index": {"bar": "missed, with an error in a change of 4.1% among films, against a bar of 3.5% and 19% for predicting no change", "least_change_taken_as_resolved": "7%"}, "dielectric constant κ": {"bar": "missed, with an error in a change of 37% (45% among films), against a bar of 15% and 90% for predicting no change", "least_change_taken_as_resolved": "57%"}, "Tauc gap": {"bar": "missed, with an error in a change of 23%, against a bar of 9% and 39% for predicting no change", "least_change_taken_as_resolved": "26%"}, "mean bond length": {"bar": "missed, with an error in a change of 2.7% among films, against a bar of 2% and 22% for predicting no change", "least_change_taken_as_resolved": "4%"}, "mean coordination number": {"bar": "missed, with an error in a change of 13% (15% among films), against a bar of 10% and 69% for predicting no change", "least_change_taken_as_resolved": "17%"}}}, "atoms_in_the_cell": {"O": 68, "Si": 10, "Ta": 4, "Ti": 19}, "density_g_per_cm3": 3.845, "youngs_modulus_gpa": 84.452, "mean_coordination": 4.848, "mean_bond_length_angstrom": 1.835, "formation_energy_ev_per_atom": -3.126, "static_dielectric_constant": 14.159, "refractive_index": 2.018, "tauc_gap_ev": 4.372, "bulk_modulus_gpa": 55.367, "shear_modulus_gpa": 33.895, "electronic_dielectric_constant": 3.896, "hse06_gap_between_levels_at_gamma_ev": 4.336, "failures": [], "structure_from_the_learned_potential": {"cubic_cell_side_angstrom": 10.88, "positions_angstrom": {"O": [[2.02, 7.68, 10.076], [3.53, 10.011, 0.005], [2.196, 4.433, 10.48], [10.511, 0.347, 8.541], [4.739, 5.165, 5.756], [1.131, 8.07, 4.324], [10.511, 8.641, 9.46], [7.23, 7.963, 9.613], [7.371, 8.988, 6.236], [4.099, 1.566, 6.353], [2.694, 3.804, 6.703], [9.68, 5.619, 3.035], [10.198, 2.408, 10.232], [4.403, 3.173, 8.962], [7.197, 2.566, 9.223], [8.982, 10.142, 2.439], [2.151, 10.576, 5.787], [1.992, 2.011, 9.315], [0.925, 10.719, 0.007], [10.199, 4.013, 6.026], [9.824, 0.23, 5.859], [7.003, 8.794, 1.34], [8.401, 3.353, 1.074], [7.08, 0.989, 1.906], [6.312, 5.135, 2.064], [6.303, 0.163, 10.331], [3.029, 3.579, 4.338], [0.85, 1.763, 6.76], [8.489, 6.785, 1.107], [6.795, 5.303, 10.326], [8.829, 6.69, 7.69], [1.434, 5.896, 2.138], [8.979, 2.404, 4.055], [0.789, 1.992, 4.23], [10.872, 4.028, 1.305], [1.966, 2.314, 1.803], [0.691, 4.001, 8.324], [3.093, 1.113, 3.866], [5.52, 2.688, 0.428], [4.529, 8.098, 9.246], [8.521, 9.761, 8.176], [3.471, 5.722, 8.367], [7.372, 5.522, 5.182], [6.407, 0.671, 7.31], [8.422, 7.807, 3.961], [2.303, 6.037, 5.196], [10.494, 8.235, 1.712], [1.079, 10.732, 2.665], [0.17, 8.894, 6.68], [3.821, 4.626, 1.658], [3.681, 8.903, 4.332], [10.745, 6.261, 10.548], [4.969, 6.953, 0.805], [9.101, 10.397, 10.74], [10.002, 1.4, 1.762], [4.278, 0.639, 8.816], [7.472, 0.287, 4.606], [8.587, 2.076, 6.944], [6.651, 4.032, 7.143], [6.05, 6.739, 7.242], [0.65, 6.59, 8.045], [2.852, 8.082, 6.698], [9.005, 4.219, 8.358], [2.787, 8.168, 1.805], [10.349, 6.367, 5.757], [4.58, 9.867, 6.658], [1.953, 10.162, 8.34], [4.288, 6.471, 3.369]], "Si": [[4.801, 0.463, 7.285], [1.721, 1.282, 3.039], [4.84, 5.825, 2.032], [9.694, 10.01, 9.274], [7.833, 3.219, 7.884], [9.9, 2.79, 0.892], [0.552, 7.31, 9.516], [3.288, 9.408, 5.789], [3.212, 4.739, 5.434], [6.235, 5.345, 6.301]], "Ta": [[10.143, 2.242, 5.503], [7.904, 10.752, 6.37], [2.798, 3.983, 8.675], [2.009, 4.188, 1.4]], "Ti": [[5.614, 1.844, 9.743], [6.893, 6.995, 0.164], [7.657, 7.924, 7.814], [0.661, 10.544, 6.926], [2.63, 2.012, 5.402], [2.491, 0.119, 9.74], [8.627, 8.286, 2.267], [2.762, 7.56, 3.468], [6.786, 3.994, 0.682], [1.017, 7.384, 5.931], [10.771, 10.356, 1.375], [7.366, 10.503, 0.689], [10.571, 6.291, 1.495], [8.373, 0.924, 3.101], [10.221, 5.261, 7.485], [4.227, 7.254, 7.817], [8.957, 6.173, 4.532], [3.483, 8.233, 0.112], [0.294, 2.245, 8.737]]}}, "structure_relaxed_by_dft": {"cubic_cell_side_angstrom": 10.905, "positions_angstrom": {"O": [[2.031, 7.705, 10.029], [3.603, 10.051, 10.797], [2.192, 4.415, 10.575], [10.522, 0.355, 8.562], [4.706, 5.157, 5.743], [1.197, 7.949, 4.293], [10.545, 8.677, 9.475], [7.202, 7.957, 9.631], [7.388, 8.944, 6.246], [4.188, 1.509, 6.284], [2.839, 3.602, 6.836], [9.714, 5.723, 3.039], [10.239, 2.469, 10.265], [4.435, 3.227, 9.144], [7.214, 2.503, 9.175], [9.035, 10.157, 2.429], [2.164, 10.654, 5.824], [1.985, 2.032, 9.308], [0.958, 10.769, 10.892], [10.236, 4.013, 6.029], [9.861, 0.202, 5.881], [7.037, 8.809, 1.338], [8.439, 3.395, 1.114], [7.132, 0.974, 1.899], [6.307, 5.294, 2.16], [6.309, 0.155, 10.357], [2.907, 3.58, 4.409], [0.823, 1.771, 6.786], [8.507, 6.813, 1.072], [6.785, 5.277, 10.434], [8.825, 6.676, 7.738], [1.465, 5.957, 2.113], [9.02, 2.382, 4.038], [0.787, 1.907, 4.258], [0.013, 4.039, 1.376], [1.977, 2.299, 1.827], [0.715, 4.041, 8.336], [3.116, 1.108, 3.867], [5.624, 2.697, 0.502], [4.541, 8.098, 9.179], [8.54, 9.752, 8.191], [3.437, 5.735, 8.375], [7.355, 5.548, 5.177], [6.465, 0.62, 7.291], [8.418, 7.875, 3.963], [2.125, 5.84, 5.64], [10.53, 8.268, 1.672], [1.095, 10.728, 2.657], [0.22, 8.908, 6.665], [3.852, 4.657, 1.711], [3.686, 9.114, 4.278], [10.784, 6.283, 10.565], [4.937, 7.007, 0.793], [9.124, 10.423, 10.757], [10.045, 1.397, 1.738], [4.317, 0.71, 8.807], [7.507, 0.235, 4.603], [8.607, 2.066, 6.908], [6.653, 4.018, 7.129], [6.038, 6.707, 7.244], [0.608, 6.624, 8.042], [2.872, 8.102, 6.609], [9.031, 4.184, 8.348], [2.744, 8.362, 1.668], [10.294, 6.411, 5.771], [4.58, 9.872, 6.714], [1.968, 10.211, 8.348], [4.165, 6.6, 3.362]], "Si": [[4.858, 0.456, 7.295], [1.731, 1.256, 3.053], [4.803, 5.918, 2.062], [9.709, 10.035, 9.285], [7.845, 3.197, 7.859], [9.934, 2.816, 0.914], [0.541, 7.334, 9.518], [3.303, 9.478, 5.787], [3.168, 4.642, 5.592], [6.217, 5.331, 6.291]], "Ta": [[10.161, 2.23, 5.514], [7.944, 10.71, 6.373], [2.823, 3.984, 8.771], [2.03, 4.193, 1.477]], "Ti": [[5.657, 1.866, 9.819], [6.9, 7.007, 0.18], [7.646, 7.906, 7.84], [0.644, 10.566, 6.951], [2.647, 1.935, 5.444], [2.505, 0.157, 9.737], [8.668, 8.293, 2.254], [2.783, 7.831, 3.33], [6.796, 4.052, 0.84], [1.019, 7.328, 5.951], [10.807, 10.4, 1.348], [7.388, 10.518, 0.685], [10.645, 6.328, 1.496], [8.406, 0.886, 3.118], [10.237, 5.252, 7.484], [4.208, 7.238, 7.758], [8.936, 6.238, 4.531], [3.512, 8.278, 10.895], [0.277, 2.291, 8.751]]}}, "run_times": ["melt and quench on the learned potential PET-MAD-S 1.6 (with VASP's single points, to correct its pressure), 6 runs (98 to 102 atoms): 7,231 to 10,977 s each on 4 vCPUs (AMD EPYC).", "r²SCAN+rVV10 relaxation in VASP, 6 runs (98 to 102 atoms): 1,141 to 6,674 s each on 16 vCPUs (AMD EPYC, Intel Xeon).", "r²SCAN response to a field in VASP, 4 runs (98 to 102 atoms): 1,322 to 2,347 s each on 16 vCPUs (AMD EPYC, Intel Xeon).", "r²SCAN response to a field in VASP (again, by damped steps, as the Born charges had missed their sum rule), 2 runs (101 to 102 atoms): 1,986 to 3,739 s each on 16 vCPUs (AMD EPYC, Intel Xeon).", "r²SCAN+rVV10 force constants in VASP, 4 runs (98 to 102 atoms): 564 to 1,155 s each on 16 vCPUs (AMD EPYC, Intel Xeon).", "r²SCAN+rVV10 elastic constants in VASP, 6 runs (98 to 102 atoms): 942 to 2,955 s each on 16 vCPUs (AMD EPYC, Intel Xeon).", "HSE06 levels in VASP, 4 runs (98 to 102 atoms): 183 to 459 s each on 16 vCPUs (AMD EPYC, Intel Xeon).", "r²SCAN optical spectrum in VASP, 4 runs (98 to 102 atoms): 849 to 1,204 s each on 16 vCPUs (AMD EPYC)."]}